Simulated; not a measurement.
{"title": "On β-ZrF₄(100) with one added ZrF₄ unit, one Zr atom takes 3 tfac in exchange for the surface's halide", "sort": "ligand exchange", "process": "A model of a step in thermal atomic layer etching. Materials and reagents are varied systematically, so this pair needn't be a known or workable etch.", "surface": "β-ZrF₄(100) with one added ZrF₄ unit. The reacting atom is the added Zr. As prepared it has 6 F as neighbours, of which 2 F are terminal. But the starting surface here is a rebuilt form that a search found, 0.06 eV below the prepared one in r²SCAN+rVV10, in which the Zr atom has 6 F as neighbours.", "notation": "Each energy is that of its equation's right side less the left, so it's negative where energy is released. What isn't in square brackets is a gas. tfac is trifluoroacetylacetonate.", "series": [{"series": "On fluorides and fluorinated surfaces, a metal atom takes 3 tfac in exchange for the surface's halide", "what_changes": "the surface", "here": "β-ZrF₄(100) with one added ZrF₄ unit"}, {"series": "On β-ZrF₄(100) with one added ZrF₄ unit, one Zr atom takes 3 of an anionic ligand in exchange for the surface's halide", "what_changes": "the ligand", "here": "tfac"}, {"series": "On β-ZrF₄(100) with one added ZrF₄ unit, one Zr atom takes one tfac after another", "what_changes": "their number", "here": 3}], "method": {"slab": "The slab was cut from the crystal, at r²SCAN+rVV10's lattice, as a stoichiometric and nonpolar one whose ending the learned potential PET-MAD chose. Both its sides were relaxed in r²SCAN+rVV10 before its lowest atoms were held. One formula unit was then put on top, in the lowest place that the potential found, as a model of a rough surface. A search with that potential then led to a lower form of its top, which DFT confirmed and relaxed. For this record DFT relaxed all but the 54 held atoms of the slab's 165 (Zr₃₃F₁₃₂), in a periodic cell of 12.59 by 12.59 Å at 75° (1.54 nm²) that is 35 Å high.", "dft": "Plane-wave PAW DFT in our DFT code, with a cutoff of 570 eV (around which the plane waves fade out), the Γ point alone, Gaussian smearing of 0.02 eV and a dipole correction. Each gas is one molecule in a box, at the same cutoff. Structures were converged on r²SCAN+rVV10's own forces, to 0.03 eV/Å unless a doubt says otherwise, by our optimiser, in which a learned potential only chooses the next point. Each energy is then a single point with a search for lower electronic states, magnetic ones included. The values in HSE06-D3(BJ), rev-vdW-DF2, RPBE and ωB97M-V are such single points on r²SCAN+rVV10's structures, and not those methods' own minima or saddles. RPBE has no dispersion term, so can put a state that dispersion binds, as it does a large adsorbed molecule, far too high.", "search": "Each changed surface was searched with the potential PET-MAD-S 1.6, learned from r²SCAN without spin, with D3(BJ) added, in 480 to 576 relaxations from random starts, short hot dynamics, ligands placed anew and hops of anions. Only forms in which every ligand is whole and bonded to the reacting atom, and no other metal atom has moved by over 1.6 Å, were counted. Those counts include a deeper search, from new starts and with more moves of anions, for the surface with 2 tfac on its Zr atom and 2 F fewer, the surface with 3 tfac on its Zr atom and 3 F fewer and the surface without its Zr atom and 4 F. The vacancy was also searched without the limit on moves, which gained 0.1 eV at most. More starts were then made from these states' forms and their relatives' (with other ligands, or more or fewer, on this slab or a like one), and most were first relaxed and ranked with a second learned potential. Such a start led DFT to the given form of [the starting surface] and [the surface with 2 tfac on its Zr atom and 2 F fewer]. This record's counts and times leave out that ranking, and the starts that weren't kept. Molecules' shapes and spins were searched with the learned potential OrbMol-v2. DFT relaxed the lowest one or few of each, and its own lowest is given. A lower form may exist.", "crystal": "The bulk crystal is ZrF₄ in the space group C2/c, relaxed in r²SCAN+rVV10, with a 3×3×4 mesh of k-points."}, "known_errors": ["This sort missed our check against the temperatures at which chlorosilanes and TiCl₄ begin to etch fluoride powders, which tests only an order. Over 17 cases, the energy of an atom's whole removal from one flat face in r²SCAN+rVV10 put 28 of 38 like pairs (74%) in the measured order, where the mark was 75% and chance gives 50%. Those cases rest on seven slabs, and no other ligand or sort of surface was tested.", "A search with twice the effort and another seed led DFT to a form of one of the changed surfaces over 0.1 eV lower in 11 of 46 repeated cases (by up to 1.33 eV). Those repeats were made without any deeper search. On halides, slabs with 1.5 to 2.1 times the atoms changed 12 cases' energies by 0.076 eV on average (2.1% of their mean size), and by at most 0.22. VASP, on the same structures and where it found the same total moments, changed 26 cases' energies by 0.035 eV on average (1.3% of their mean size), and by at most 0.18. A finer k-mesh changed 24 cases' energies by 0.007 eV on average (0.2% of their mean size), and by at most 0.08.", "With two or more ligands on the atom, one search alone can miss a far lower form. ", "Molecules and crystals passed our check of the changes between like cases, against measured or tabulated enthalpies, which include the vibrations that these energies lack. r²SCAN+rVV10's mean errors, with their shares of the enthalpies' mean size, were 0.17 eV (5%) for 19 sublimations of halides, 0.10 eV (9%) for 13 gaseous dimers and adducts, 0.31 eV (33%) for 9 gas reactions that each exchange two to four F for Cl (half of it from InF₃ alone) and 0.33 eV (35%) for 4 reactions that form gaseous acetylacetonates. In the first two groups its values mostly lie above the enthalpies. On r²SCAN+rVV10's structures the four shares were 4, 8, 50 and 52% in HSE06-D3(BJ); 11, 10, 39 and 46% in rev-vdW-DF2; 43, 42, 41 and 53% in RPBE; 4, 5, 35 and 24% in ωB97M-V.", "Energies are electronic ones, extrapolated to no smearing, with no zero-point, thermal or entropy terms and no spin–orbit coupling. They hold for this slab and coverage, and the slab's size wasn't varied for this case.", "These are differences between minima. No barrier was calculated, nor any decomposition of the ligands, and each gas is the one written molecule, though some would condense or form larger ones."], "doubts": ["Some of these results are doubtful; see the notes after them."], "values": [{"quantity": "energy to take up the last ligand from its acid", "definition": "[the surface with 2 tfac on its Zr atom and 2 F fewer] + Htfac → [the surface with 3 tfac on its Zr atom and 3 F fewer] + HF", "eV": {"r²SCAN+rVV10": -0.07, "HSE06-D3(BJ)": 0.1, "rev-vdW-DF2": 0.12, "RPBE": 1.37, "ωB97M-V": -0.18}, "agreement": "The 4 methods with dispersion disagree on the sign, and span 0.30 eV. RPBE, without dispersion, has the opposite sign to r²SCAN+rVV10."}, {"quantity": "energy for the atom to leave with its ligands", "definition": "[the surface with 3 tfac on its Zr atom and 3 F fewer] → [the surface without its Zr atom and 4 F] + ZrF(tfac)₃", "eV": {"r²SCAN+rVV10": 3.0, "HSE06-D3(BJ)": 2.55, "rev-vdW-DF2": 2.15, "RPBE": -0.91, "ωB97M-V": 3.07}, "agreement": "The 4 methods with dispersion agree on the sign, and span 0.92 eV, or 31% of r²SCAN+rVV10's value. RPBE, without dispersion, has the opposite sign to r²SCAN+rVV10."}, {"quantity": "energy for the atom to leave as its plain halide", "definition": "[the starting surface] → [the surface without its Zr atom and 4 F] + ZrF₄", "eV": {"r²SCAN+rVV10": 2.1, "HSE06-D3(BJ)": 1.54, "rev-vdW-DF2": 1.21, "RPBE": -0.87, "ωB97M-V": 2.12}, "agreement": "The 4 methods with dispersion agree on the sign, and span 0.91 eV, or 43% of r²SCAN+rVV10's value. RPBE, without dispersion, has the opposite sign to r²SCAN+rVV10."}, {"quantity": "energy of the whole removal from this site", "definition": "[the starting surface] + 3 Htfac → [the surface without its Zr atom and 4 F] + ZrF(tfac)₃ + 3 HF", "eV": {"r²SCAN+rVV10": 1.77, "HSE06-D3(BJ)": 1.29, "rev-vdW-DF2": 1.19, "RPBE": 0.16, "ωB97M-V": 1.56}, "agreement": "The 4 methods with dispersion agree on the sign, and span 0.58 eV, or 33% of r²SCAN+rVV10's value. RPBE, without dispersion, has the same sign as r²SCAN+rVV10."}, {"quantity": "energy of the whole removal from the bulk crystal", "definition": "[one Zr atom's share of the bulk crystal] + 3 Htfac → ZrF(tfac)₃ + 3 HF", "eV": {"r²SCAN+rVV10": 2.26, "HSE06-D3(BJ)": 2.04, "rev-vdW-DF2": 1.87, "RPBE": 1.4, "ωB97M-V": 2.06}, "agreement": "The 4 methods with dispersion agree on the sign, and span 0.39 eV, or 17% of r²SCAN+rVV10's value. RPBE, without dispersion, has the same sign as r²SCAN+rVV10."}], "notes": ["HSE06-D3(BJ), rev-vdW-DF2 and above all RPBE put the prepared surface below the rebuilt one, which shifts their values wherever only one side is rebuilt.", "With 2 tfac, 1 of the surface's own F has gone to a new site, and that state's energy includes this, on which the methods can differ much.", "With 3 tfac, 1 of the surface's own F has gone to a new site, and that state's energy includes this, on which the methods can differ much."], "states": {"about": "All of these are r²SCAN+rVV10's, unless a key names another method. An atom's number is its place in the cell, and a bonded neighbour is any atom within about 1.3 times the sum of the covalent radii. A slab's gap and edges are those of the whole thin slab at its k-points, surface states and underside included, so they aren't the material's own. Where a molecule has no bound empty level, its LUMO is a state of its box. The dipole is the whole cell's, and is positive where its positive end is on top. Numbers differ from state to state. Positions are those of the reacting atom, its ligands and their bonded neighbours, or of the atoms around a vacancy, with the vacuum along +z.", "each": [{"state": "the starting surface", "formula": "Zr₃₃F₁₃₂", "other_starts_relaxed_by_dft_lie_higher_by_eV": [0.06], "bonded_neighbours_Å": {"Zr161": "F164 1.88, F146 2.00, F165 2.04, F162 2.07, F141 2.07, F163 2.08"}, "bonds_that_tie_it_to_the_surface_Å": {"Zr161": [2.0, 2.04, 2.07, 2.07, 2.08]}, "bader_charges_e": {"Zr161": 2.88}, "gap_eV": {"r²SCAN+rVV10": 5.35, "HSE06-D3(BJ)": 6.89}, "band_edges_from_the_vacuum_eV": {"r²SCAN+rVV10": {"highest_filled": -10.2, "lowest_empty": -4.84}, "HSE06-D3(BJ)": {"highest_filled": -11.37, "lowest_empty": -4.48}}, "dipole_e_Å": 0.36, "positions_Å": "F141 9.02 8.54 17.37; F146 10.94 7.50 18.76; Zr161 9.47 8.69 19.39; F162 7.69 9.72 19.18; F163 10.50 10.39 18.79; F164 9.75 8.88 21.24; F165 8.31 7.00 19.41"}, {"state": "the surface with 2 tfac on its Zr atom and 2 F fewer", "formula": "Zr₃₃C₁₀H₈O₄F₁₃₆", "other_starts_relaxed_by_dft_lie_higher_by_eV": [0.07, 0.12, 0.12, 0.16, 0.17, 0.2], "bonded_neighbours_Å": {"Zr161": "F146 2.04, F163 2.11, F141 2.23, O173 2.08, O187 2.09, O178 2.11, O164 2.14"}, "bonds_that_tie_it_to_the_surface_Å": {"Zr161": [2.04, 2.11, 2.23]}, "ligands'_bonds_to_metal_atoms_Å": ["tfac: O164–Zr161 2.14, O173–Zr161 2.08", "tfac: O178–Zr161 2.11, O187–Zr161 2.09"], "rise_from_its_starting_place_Å": 0.74, "bader_charges_e": {"Zr161": 2.8, "O164": -1.21, "O173": -1.22, "O178": -1.21, "O187": -1.22, "sum over the ligands": -1.17}, "gap_eV": {"r²SCAN+rVV10": 3.03, "HSE06-D3(BJ)": 3.89}, "dipole_e_Å": 1.16}, {"state": "the surface with 3 tfac on its Zr atom and 3 F fewer", "formula": "Zr₃₃C₁₅H₁₂O₆F₁₃₈", "other_starts_relaxed_by_dft_lie_higher_by_eV": [0.0, 0.06, 0.63], "bonded_neighbours_Å": {"Zr160": "F146 2.11, F162 2.22, F141 2.24, O186 2.11, O172 2.12, O163 2.13, O177 2.18, O191 2.18"}, "bonds_that_tie_it_to_the_surface_Å": {"Zr160": [2.11, 2.22, 2.24]}, "ligands'_bonds_to_metal_atoms_Å": ["tfac: O163–Zr160 2.13, O172–Zr160 2.12", "tfac: O177–Zr160 2.18, O186–Zr160 2.11", "tfac: O191–Zr160 2.18, O200–Zr30 2.01"], "rise_from_its_starting_place_Å": 0.78, "bader_charges_e": {"Zr160": 2.82, "O163": -1.21, "O172": -1.22, "O177": -1.22, "O186": -1.22, "O191": -1.24, "O200": -1.24, "sum over the ligands": -1.85}, "gap_eV": {"r²SCAN+rVV10": 2.82, "HSE06-D3(BJ)": 3.67}, "band_edges_from_the_vacuum_eV": {"r²SCAN+rVV10": {"highest_filled": -6.84, "lowest_empty": -4.02}, "HSE06-D3(BJ)": {"highest_filled": -7.32, "lowest_empty": -3.65}}, "dipole_e_Å": 1.07, "positions_Å": "Zr30 7.41 5.93 17.85; F141 7.51 9.86 19.09; F146 10.01 9.71 18.46; Zr160 9.17 8.81 20.17; F162 8.66 7.47 18.48; O163 9.73 6.82 20.69; C164 10.63 6.39 21.48; C165 10.31 5.01 22.07; F166 9.53 5.19 23.15; F167 11.41 4.35 22.46; F168 9.64 4.24 21.21; C169 11.77 7.05 21.86; C170 12.06 8.33 21.35; C171 13.41 8.93 21.55; O172 11.23 9.01 20.68; H173 12.49 6.55 22.48; H174 13.89 8.55 22.46; H175 13.35 10.01 21.56; H176 14.04 8.64 20.70; O177 9.10 8.78 22.34; C178 9.50 9.62 23.20; C179 9.67 9.04 24.61; F180 8.72 8.15 24.89; F181 9.64 9.99 25.56; F182 10.86 8.42 24.70; C183 9.84 10.94 22.97; C184 9.62 11.52 21.71; C185 9.83 12.98 21.47; O186 9.20 10.85 20.72; H187 10.16 11.56 23.79; H188 10.04 13.52 22.39; H189 8.95 13.37 20.97; H190 10.66 13.09 20.77; O191 7.26 7.90 20.66; C192 6.25 7.65 21.36; C193 5.77 8.76 22.31; F194 6.19 8.50 23.56; F195 6.27 9.95 21.96; F196 4.44 8.85 22.34; C197 5.55 6.44 21.38; C198 5.87 5.34 20.61; C199 5.25 4.02 20.87; O200 6.74 5.38 19.65; H201 4.74 6.35 22.08; H202 4.35 4.10 21.47; H203 5.99 3.42 21.42; H204 5.03 3.50 19.94"}, {"state": "Htfac", "formula": "C₅H₅O₂F₃", "bonded_neighbours_Å": {"H1": "O11 1.02"}, "bader_charges_e": {"H1": 0.65, "O11": -1.19}}, {"state": "HF", "formula": "HF", "bonded_neighbours_Å": {"H1": "F2 0.92"}, "bader_charges_e": {"H1": 0.72, "F2": -0.72}}, {"state": "the surface without its Zr atom and 4 F", "formula": "Zr₃₂F₁₂₈", "other_starts_relaxed_by_dft_lie_higher_by_eV": [0.28], "bonded_neighbours_Å": {"F141": "Zr21 1.88", "F160": "Zr23 1.87", "Zr21": "F141 1.88, F142 1.91, F114 2.12, F111 2.14, F127 2.17, F110 2.21, F128 2.25", "Zr30": "F147 1.87, F128 2.02, F117 2.04, F134 2.04, F139 2.05, F109 2.12", "Zr26": "F148 1.87, F118 2.07, F122 2.08, F120 2.08, F125 2.10, F126 2.15, F121 2.20", "Zr22": "8 F at 2.07 to 2.14"}, "gap_eV": {"r²SCAN+rVV10": 5.56, "HSE06-D3(BJ)": 7.06}, "dipole_e_Å": 0.02, "positions_Å": "Zr21 5.99 9.62 17.95; Zr22 8.85 8.41 15.14; Zr26 12.36 7.21 17.04; Zr30 7.30 5.73 17.91; F141 6.92 10.15 19.50; F160 11.33 11.30 18.92"}, {"state": "ZrF(tfac)₃", "formula": "ZrC₁₅H₁₂O₆F₁₀", "other_starts_relaxed_by_dft_lie_higher_by_eV": [0.05], "bonded_neighbours_Å": {"Zr1": "F2 1.92, O17 2.15, O12 2.15, O40 2.15, O3 2.19, O26 2.19, O31 2.20"}, "bader_charges_e": {"Zr1": 2.76, "F2": -0.69, "O3": -1.23, "O12": -1.23, "O17": -1.21, "O26": -1.24, "O31": -1.23, "O40": -1.23}, "homo_lumo_gap_eV": {"r²SCAN+rVV10": 3.41, "HSE06-D3(BJ)": 4.24}, "positions_Å": "Zr1 10.46 10.40 11.56; F2 9.32 9.28 12.62; O3 11.15 10.31 9.49; C4 10.61 10.70 8.41; C5 11.61 10.78 7.25; F6 11.05 11.21 6.11; F7 12.60 11.62 7.56; F8 12.15 9.58 7.02; C9 9.29 11.02 8.21; C10 8.34 10.89 9.24; C11 6.90 11.18 8.99; O12 8.64 10.52 10.42; H13 8.96 11.33 7.23; H14 6.62 12.07 9.57; H15 6.29 10.36 9.36; H16 6.69 11.36 7.94; O17 11.56 8.57 11.45; C18 12.75 8.32 11.09; C19 12.99 6.84 10.77; F20 12.74 6.09 11.85; F21 12.17 6.44 9.80; F22 14.25 6.59 10.38; C23 13.80 9.22 10.97; C24 13.64 10.57 11.33; C25 14.79 11.52 11.23; O26 12.54 11.06 11.74; H27 14.76 8.87 10.65; H28 14.59 12.21 10.41; H29 14.85 12.11 12.14; H30 15.73 11.01 11.05; O31 10.30 12.51 10.96; C32 10.63 13.57 11.55; C33 10.68 14.79 10.62; F34 11.01 15.92 11.25; F35 11.57 14.58 9.65; F36 9.48 14.98 10.04; C37 10.92 13.73 12.90; C38 10.82 12.65 13.79; C39 11.05 12.85 15.25; O40 10.52 11.47 13.43; H41 11.17 14.71 13.28; H42 11.27 13.88 15.50; H43 11.88 12.21 15.57; H44 10.17 12.51 15.80"}, {"state": "ZrF₄", "formula": "ZrF₄", "bonded_neighbours_Å": {"Zr1": "F5 1.90, F3 1.90, F2 1.90, F4 1.90"}, "bader_charges_e": {"Zr1": 2.75, "F5": -0.69}}]}, "notes_on_the_results": {"doubts": ["In the surface with 2 tfac on its Zr atom and 2 F fewer the ligands come within 2.9 Å of their periodic images, so its energy is that of a crowded layer.", "In the surface with 3 tfac on its Zr atom and 3 F fewer the ligands come within 2.3 Å of their periodic images, so its energy is that of a crowded layer."]}, "run_times": ["r²SCAN+rVV10 relaxation in our DFT code, with the learned potential PET-MAD choosing the steps, 17 runs (160 to 204 atoms): 61 to 799 s each on 16 vCPUs (AMD EPYC, AMD EPYC 9755, Intel Xeon).", "r²SCAN+rVV10 single point in our DFT code, with a search for lower electronic states, 17 runs (160 to 204 atoms): 142 to 1,038 s each on 16 vCPUs (AMD EPYC, AMD EPYC 9755, Intel Xeon, Intel Xeon 6975P-C, Intel Xeon Platinum 8488C).", "search for low forms with the learned potential PET-MAD and D3(BJ), 9 runs (160 to 204 atoms): 2,609 to 9,487 s each on 16 vCPUs (AMD EPYC, Intel Xeon).", "search for low forms with the learned potential PET-MAD and D3(BJ) (165 atoms): 3,458 s on 32 vCPUs (AMD EPYC).", "rev-vdW-DF2 single point in our DFT code, with a search for lower electronic states, 5 runs (160 to 204 atoms): 96 to 189 s each on 16 vCPUs (AMD EPYC, AMD EPYC 9755).", "RPBE single point in our DFT code, with a search for lower electronic states, 5 runs (160 to 204 atoms): 77 to 333 s each on 16 vCPUs (AMD EPYC, AMD EPYC 9755, Intel Xeon).", "HSE06-D3(BJ) single point in our DFT code, with a search for lower electronic states, 3 runs (165 to 204 atoms): 23 to 30 s each on one H100.", "ωB97M-V single point in our DFT code, with a search for lower electronic states, 3 runs (165 to 204 atoms): 79 to 80 s each on one H100.", "search for a molecule's low forms with the learned potential OrbMol-v2, 4 runs (2 to 44 atoms): 13 to 299 s each on 8 vCPUs (AMD EPYC, Intel Xeon).", "r²SCAN+rVV10 relaxation of a molecule in our DFT code, with the learned potential OrbMol-v2 choosing the steps, 5 runs (2 to 44 atoms): 12 to 355 s each on 16 vCPUs (AMD EPYC, Intel Xeon).", "r²SCAN+rVV10 single point of a molecule in our DFT code, with a search for lower electronic states, 3 runs (15 to 44 atoms): 43 to 167 s each on 16 vCPUs (AMD EPYC).", "rev-vdW-DF2 single point of a molecule in our DFT code, with a search for lower electronic states, 2 runs (15 to 44 atoms): 20 to 98 s each on 16 vCPUs (AMD EPYC, AMD EPYC 9755).", "RPBE single point of a molecule in our DFT code, with a search for lower electronic states, 2 runs (15 to 44 atoms): 10 to 100 s each on 16 vCPUs (AMD EPYC, Intel Xeon).", "HSE06-D3(BJ) single point of a molecule in our DFT code, with a search for lower electronic states, 2 runs (5 to 15 atoms): 12 to 19 s each on one H200.", "ωB97M-V single point of a molecule in our DFT code, with a search for lower electronic states, 2 runs (5 to 15 atoms): 14 to 22 s each on one H200.", "r²SCAN+rVV10 single point of a molecule in our DFT code, with a search for lower electronic states, 2 runs (2 to 5 atoms): 32 to 44 s each on 8 vCPUs (AMD EPYC).", "rev-vdW-DF2 single point of a molecule in our DFT code, with a search for lower electronic states, 2 runs (2 to 5 atoms): 18 to 20 s each on 8 vCPUs (AMD EPYC).", "RPBE single point of a molecule in our DFT code, with a search for lower electronic states, 2 runs (2 to 5 atoms): 9 to 12 s each on 8 vCPUs (AMD EPYC).", "HSE06-D3(BJ) single point of a molecule in our DFT code, with a search for lower electronic states (2 atoms): 19 s on 8 vCPUs (AMD EPYC).", "ωB97M-V single point of a molecule in our DFT code, with a search for lower electronic states (2 atoms): 66 s on 8 vCPUs (AMD EPYC).", "HSE06-D3(BJ) single point in our DFT code, with a search for lower electronic states, 2 runs (160 atoms): 21 to 22 s each on one H200.", "ωB97M-V single point in our DFT code, with a search for lower electronic states, 2 runs (160 atoms): 59 to 61 s each on one H200.", "HSE06-D3(BJ) single point of a molecule in our DFT code, with a search for lower electronic states (44 atoms): 14 s on one H100.", "ωB97M-V single point of a molecule in our DFT code, with a search for lower electronic states (44 atoms): 41 s on one H100.", "r²SCAN+rVV10 single point of the bulk crystal in our DFT code, with a search for lower electronic states (30 atoms): 18 s on 16 vCPUs (AMD EPYC).", "rev-vdW-DF2 single point of the bulk crystal in our DFT code, with a search for lower electronic states (30 atoms): 11 s on 16 vCPUs (AMD EPYC).", "RPBE single point of the bulk crystal in our DFT code, with a search for lower electronic states (30 atoms): 10 s on 16 vCPUs (AMD EPYC).", "HSE06-D3(BJ) single point of the bulk crystal in our DFT code, with a search for lower electronic states (30 atoms): 23 s on one H200.", "ωB97M-V single point of the bulk crystal in our DFT code, with a search for lower electronic states (30 atoms): 36 s on one H200."]}